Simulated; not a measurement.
{"formula": "Tl4CdPu3O12", "space_group": "Im-3m", "property": "orbital make-up of the electronic states", "method": {"name": "r²SCAN+U (U = 1 eV on Pu), with Löwdin's projections of the states", "program": "dft", "known_error": "We haven't tested it with a U on an f shell, and without a U another choice of orbitals often changes a share by 10 to 60% of itself, and typically moves a centre by 0.1 eV, or by 0.3 for an early metal's d and 0.7 for a metal's p."}, "notes": ["The DFT code projects the states on free atoms' orbitals, made orthogonal by Löwdin's method, and our own script averages over energy, so counts and shares are approximate.", "A shell's centre is the mean energy of the middle 80% of its filled states, over all its element's atoms, and its marks are the means around their 10% and 90% points. Its count includes its share of the bonds, so a formally empty shell has one too.", "What a shell has below the lowest energy that is counted, as in the 2s bands of N, O and F, is left out, so its count can be short.", "In our tests against measurement (in arXiv:1505.05245 and arXiv:2007.11150), r²SCAN put the d states of Zn and Cd 1.6 to 3.2 eV too high.", "Energies are from the valence-band top, and states are counted down to −12 eV, or −17 for Tl 6s and Cd 4d. A shell may have gaps between its marks, so its centre is a mean and needn't be a level. Weight in a distant band can pull a mark far out, and the centre too.", "The U lowers the filled states of the shell that it acts on and raises the empty ones, so these figures depend on its size.", "In reality the 5f states of Pu are much changed by spin–orbit coupling and by correlation, which are left out, so their figures are only a rough guide.", "The shares of the highest filled and the lowest empty state are means over any states that are degenerate with them. Those within 0.3 eV can differ, since a flatter band nearby can outweigh that state.", "The rest of the states lies in shells that aren't named, such as most elements' outer s, or in no orbital, as between the atoms. Most metals' empty p shells aren't projected on, so their neighbours' counts and shares take in part of that weight.", "The d shell of Pu is wide enough to take in part of the neighbours' states, so its weight in the filled states can be too high.", "These states are calculated without spin–orbit coupling, which would split Tl 6p.", "The remaining notes are on the crystal's structure and ground state.", "r²SCAN+U can choose the wrong magnetic order, or give one to a crystal that really has none."], "caution": "The crystal's structure or ground state is in some doubt; see the notes after the results.", "structure": {"cell": {"a": 8.578}, "sites": [["Tl", "8c", 0.25, 0.25, 0.25], ["Cd", "2a", 0, 0, 0], ["Pu", "6b", 0, 0.5, 0.5], ["O", "12d", 0.25, 0, 0.5], ["O", "12e", 0.2748, 0, 0]], "relaxed_in": "r²SCAN+U (U = 1 eV on Pu)", "starting_structure": "a calculated one from the Alexandria database"}, "values": {"filled_shells": {"Tl 6s": {"electrons_per_atom": 1.8, "centre_eV": -2.76, "lower_mark_eV": -5.3, "upper_mark_eV": -0.7}, "Tl 6p": {"electrons_per_atom": 0.5, "centre_eV": -3.15, "lower_mark_eV": -5.0, "upper_mark_eV": -1.1}, "Cd 4d": {"electrons_per_atom": 9.9, "centre_eV": -7.63, "lower_mark_eV": -7.8, "upper_mark_eV": -6.8}, "Pu 6d": {"electrons_per_atom": 1.7, "centre_eV": -4.14, "lower_mark_eV": -5.4, "upper_mark_eV": -2.5}, "Pu 5f": {"electrons_per_atom": 4.7, "centre_eV": -2.14, "lower_mark_eV": -3.6, "upper_mark_eV": -0.6}, "O 2p": {"electrons_per_atom": 4.6, "centre_eV": -2.64, "lower_mark_eV": -4.6, "upper_mark_eV": -0.9}}, "shares_within_0.3_eV_of_the_valence_band_top_percent": {"O 2p": 50, "Pu 5f": 42, "Tl 6s": 4, "Pu 6d": 1, "Tl 6p": 1, "the rest": 3}, "shares_within_0.3_eV_of_the_conduction_band_bottom_percent": {"Pu 5f": 77, "O 2p": 17, "Tl 6p": 1, "Pu 6d": 1, "the rest": 4}, "shares_of_the_highest_filled_state_percent": {"O 2p": 52, "Pu 5f": 31, "Tl 6s": 13, "the rest": 4}, "shares_of_the_lowest_empty_state_percent": {"Pu 5f": 79, "O 2p": 18, "the rest": 3}, "other_spins_edge_below_the_valence_band_top_eV": 0.25, "other_spins_edge_above_the_conduction_band_bottom_eV": 0.83, "top_and_bottom_have_opposite_spins": false}, "ground_state": {"method": "r²SCAN+U", "program": "dft", "energy_above_hull_meV_per_atom": 182, "magnetic_order": "ferromagnetic", "kind_of_order_is_decided_in_this_method": false}, "notes_on_the_results": {"notes": ["The remaining notes are on the crystal's structure and ground state.", "The ground state's moments on plutonium are the spins alone, without the orbital moments that spin–orbit coupling brings. The real moments on plutonium, and their order, may be quite different, or they may vanish.", "The magnetic order is undecided, since the lowest states are too close to rank with confidence.", "The gap depends on the order: in r²SCAN+U and on the same k-points, another state, with opposed spins and no net moment, has a gap that is 0.18 eV wider.", "An order of the f orbitals shifts atoms by up to 0.05 Å, which is averaged out in the structure that is given.", "The electrons with a U may settle in several states, and this is the lowest that a search found in this cell."]}, "run_times": {"this_property": ["r²SCAN+U single point with density of states (20 atoms, 5×5×5 k-mesh, 9×9×9 k-mesh for the density of states, spin-polarised): 1.8 min on 16 vCPUs (Intel Xeon)."]}}